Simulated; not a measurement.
{"material": "amorphous Sn₅₃Zn₂₂Si₁₅In₁₀ oxide", "nominal_atomic_percent": {"In": 3.66, "O": 63.37, "Si": 5.49, "Sn": 19.41, "Zn": 8.06}, "how_its_cells_were_made": "The learned potential PET-MAD-S 1.6 cooled 6 melts of about 100 atoms (starting temperature 3400 to 3800 K) at 74 to 84 K/ps, with its pressure corrected to DFT's, to 45% of their starting temperature, and then to 300 K in a few ps. VASP, in r²SCAN+rVV10 without spin, then relaxed each glass's atoms and volume at 0 K. Springs kept the hot anions from pairing. So fast a quench leaves more disorder than a real glass has, and the composition may really crystallise or unmix.", "cell": "Number 1 of 6. One cell's values scatter about the glass's.", "atoms_in_the_cell": {"In": 4, "O": 62, "Si": 5, "Sn": 19, "Zn": 8}, "structure": {"method": "A learned potential's quench, last relaxed in r²SCAN+rVV10 by our DFT code.", "cubic_cell_side_angstrom": 10.779, "positions_angstrom": {"In": [[1.73, 1.99, 8.88], [2.59, 0.58, 5.47], [10.29, 5.93, 6.48], [7.93, 3.91, 1.25]], "O": [[5.6, 3.14, 7.95], [3.68, 2.37, 3.03], [3.7, 1.33, 9.35], [0.13, 2.77, 7.6], [0.38, 3.04, 10.41], [8.07, 9.14, 2.15], [8.8, 1.84, 4.37], [1.33, 10.2, 8.55], [5.16, 9.93, 1.51], [3.94, 4.07, 0.89], [0.12, 7.84, 2.5], [1.41, 5.19, 7.1], [8.71, 4.6, 10.01], [2.97, 3.88, 9.04], [8.86, 8.61, 8.45], [5.92, 7.48, 3.39], [6.6, 9.61, 5.04], [7.25, 3.67, 3.42], [9.57, 0.98, 9.02], [3.01, 7.5, 2.71], [5.04, 1.56, 0.75], [9.4, 9.4, 4.61], [6.98, 5.63, 1.73], [3.21, 9.59, 10.42], [7.73, 10.64, 7.24], [0.82, 8.81, 0.13], [2.11, 4.58, 2.81], [6.07, 5.44, 5.67], [4.77, 0.18, 6.92], [5.57, 7.89, 7.12], [1.12, 1.94, 4.6], [1.05, 6.46, 4.54], [6.29, 2.21, 5.42], [8.37, 1.97, 0.83], [10.43, 4.31, 5.15], [6.45, 0.9, 9.33], [8.36, 6.59, 4.34], [0.05, 8.04, 6.45], [4.51, 5.67, 7.76], [4.07, 10.61, 4.18], [4.59, 4.98, 3.19], [8.47, 5.62, 7.48], [2.63, 2.18, 6.87], [3.08, 4.34, 5.33], [4.48, 7.05, 0.19], [1.66, 5.79, 0.12], [6.04, 9.15, 9.62], [2.82, 9.36, 6.1], [6.72, 6.31, 9.25], [1.13, 10.17, 4.27], [1.25, 0.66, 10.73], [6.7, 1.13, 3.07], [8.97, 10.24, 0.07], [4.01, 7.12, 5.4], [2.9, 7.52, 8.64], [9.32, 7.01, 0.28], [10.73, 6.09, 8.96], [8.19, 2.59, 7.51], [10.09, 0.63, 6.41], [6.26, 3.92, 10.33], [10.12, 0.38, 2.19], [9.94, 4.53, 1.8]], "Si": [[3.55, 3.87, 2.46], [5.07, 6.44, 6.43], [7.27, 2.23, 4.17], [9.64, 1.73, 7.56], [1.67, 9.96, 10.11]], "Sn": [[4.79, 9.35, 5.73], [10.6, 4.97, 10.77], [7.65, 8.41, 3.94], [10.35, 0.67, 4.24], [7.29, 4.26, 8.53], [10.16, 1.36, 0.26], [4.55, 2.96, 10.08], [0.44, 8.35, 4.41], [9.78, 8.73, 1.15], [4.87, 10.68, 10.34], [1.31, 3.46, 5.93], [7.87, 10.22, 9.17], [6.35, 1.33, 7.21], [6.62, 5.58, 3.73], [2.98, 6.01, 4.08], [2.09, 5.73, 8.88], [5.0, 7.46, 9.1], [4.79, 0.78, 2.62], [8.72, 6.77, 9.18]], "Zn": [[4.05, 3.77, 6.92], [0.09, 4.93, 3.38], [8.03, 0.32, 1.92], [1.85, 7.41, 1.21], [1.74, 8.66, 7.48], [5.43, 5.5, 0.67], [4.73, 8.09, 1.95], [9.34, 9.53, 6.67]]}}, "density": {"method": "The volume that VASP's r²SCAN+rVV10 gave after the learned potential's quench.", "known_error": "It was 4% from the measured density (root mean square) in 45 oxide glasses and dense films.", "g_per_cm3": 5.8}, "thermal_conductivity": {"method": "Calculated by the harmonic theory of Allen and Feldman, in r²SCAN+rVV10 without spin, by our plane-wave PAW DFT code. That relaxed the cell's atoms again at its volume, to 0.003 eV/Å, and found its force constants by perturbation theory, at 500 eV and Γ. They were interpolated to 4×4×4 wavevectors, with the long-ranged forces of the Born charges. A mode's diffusivity sums its couplings to the others by the heat flux, and we gave that sum's delta function a Gaussian's standard deviation of 1.1 meV, which is four spacings of the lower half of the modes. The modes have Bose–Einstein statistics, and the structure is frozen at every temperature. Anharmonicity, the long free paths of sound waves, any electrons' heat and a film's interfaces are left out.", "known_error": "It usually reads low, and it failed its check on films. For about 55 bulk oxide glasses at room temperature, it gave a median 0.8 of the measured value, and 0.65 to 1.1 for eight in ten. About a quarter of those were measured as diffusivities, which we multiplied by our own heat capacities. For 19 oxide and nitride films the median was 0.8 too, but that range was 0.5 to 1.6, and it predicted the changes between one laboratory's films no better than assuming none. In–Zn and In–Ga–Zn oxides read 0.45 to 0.75, and no oxide of Hf or Zr could be checked. Other temperatures are nearly unchecked, and the cold values can be much lower still, as Si₃N₄'s was at 100 K.", "cautions": ["Some of these results are doubtful; see the notes after them."], "at_300_k_w_per_m_k": 0.705, "along_x_y_and_z_at_300_k_w_per_m_k": [0.659, 0.725, 0.733], "by_temperature_w_per_m_k": {"100 K": 0.4, "150 K": 0.525, "200 K": 0.608, "250 K": 0.666, "300 K": 0.705, "400 K": 0.754, "500 K": 0.781, "600 K": 0.797}, "notes_on_the_results": {"cautions": ["In this cell, some interpolated modes away from Γ are imaginary, and are left out."]}}, "dielectric_response": {"method": "Perturbation theory in r²SCAN+rVV10 by our DFT code, on a shifted 2×2×2 mesh, with the ions' part from the harmonic modes at Γ. One soft mode can dominate that part in a cell.", "known_error": "These weren't themselves checked against measurements. In 356 oxide cells both constants were a median 2% above those of a method in VASP, whose static constant erred by about 25% against measured oxides. That one was 1.6 to 1.8 times too high for five of nine films with much La or Zr, and only 0.4 to 0.6 of the four highest measured constants, those of Nb₂O₅, SrTa₂O₆, LaLuO₃ and a bismuth borate.", "electronic_dielectric_constant": 3.9, "static_dielectric_constant": 14.0, "mean_born_charges_e": {"In": 3.37, "O": -1.99, "Si": 3.31, "Sn": 3.99, "Zn": 2.22}}, "run_times": ["r²SCAN+rVV10 relaxation, perturbation theory with a field and Allen–Feldman sums in our DFT code (98 atoms): 742 s on 16 vCPUs (AMD EPYC)."]}